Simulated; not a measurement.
{"formula": "Cu6TiGeS8", "space_group": "F-43m", "property": "plasma frequency and Fermi velocity", "method": {"name": "r²SCAN", "program": "The DFT code and BoltzTraP2 26.3.1", "known_error": "In our tests on 28 metals, its plasma frequencies missed the measured ones by 13% in the median and were mostly too high, most of all in the magnets Fe and FeSn, at 1.7 and 2.6 times the measured."}, "notes": ["BoltzTraP2 interpolated the bands from 73 irreducible k-points. The sums over the Fermi surface are at 300 K, without spin–orbit coupling. The plasma frequency is Drude's, unscreened. All electrons are taken to have one mean free path λ, which isn't calculated. Correlations that make electrons heavier are left out."], "caution": "The crystal's structure or ground state is in some doubt; see the notes after the results.", "structure": {"cell": {"a": 10.516}, "sites": [["Cu", "24f", 0.2496, 0, 0], ["Ti", "4c", 0.25, 0.25, 0.25], ["Ge", "4d", 0.75, 0.75, 0.75], ["S", "16e", 0.1245, 0.1245, 0.1245], ["S", "16e", 0.6255, 0.6255, 0.6255]], "relaxed_in": "r²SCAN", "starting_structure": "a calculated one, made by putting other elements into a structure from the Materials Project or the Crystallography Open Database and relaxing it with the learned potential PET-OMat"}, "values": {"plasma_frequency_eV": 1.54, "rms_fermi_velocity_1e5_m_per_s": 1.31, "resistivity_times_mean_free_path_1e-16_ohm_m2": 30.3}, "ground_state": {"method": "r²SCAN", "program": "dft", "energy_above_hull_meV_per_atom": 24, "magnetic_order": "none", "kind_of_order_is_decided_in_this_method": false}, "notes_on_the_results": {"notes": ["On their own k-mesh, these sums have 0.96 states per eV and atom at the Fermi level.", "The remaining notes are on the crystal's structure and ground state.", "The magnetic order is undecided, since the lowest states are too close to rank with confidence.", "The ground state's Fermi level lies about 0.2 eV below a gap of about 0.8 eV, with 2 holes between them for every 16 atoms."]}, "run_times": {"this_property": ["r²SCAN single point with band energies (16 atoms, 6×6×6 k-mesh, bands at 20 k-points): 24 s on 4 vCPUs (AMD EPYC).", "r²SCAN single point with band energies, 4 runs (16 atoms, 6×6×6 k-mesh): from 9 s (bands at 35 k-points) to 53 s (bands at 320 k-points) on 16 vCPUs (AMD EPYC), summing to 2.0 min.", "BoltzTraP2, band interpolation and Boltzmann transport, 3 runs (16 atoms, 8 bands): from 3 s (20 irreducible k-points) to 3 s (73 irreducible k-points) on 4 vCPUs (Intel Xeon), summing to 9 s.", "Together these used 34 vCPU-minutes."]}}